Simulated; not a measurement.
{"subject": "a clean grain boundary", "material": "Al (fcc)", "boundary": "Σ37 (610)[001] symmetric tilt boundary", "method": "Plane-wave PAW DFT in our DFT code, at 0 K, without vibrations or spin–orbit coupling. The cell is a periodic bicrystal of 84 atoms, with two equivalent boundaries about 14 Å apart. r²SCAN relaxed its atoms (to 0.01 eV/Å, from a shaken start in place of the program's test for saddles) and its third vector, with the other two held at r²SCAN's bulk lattice. The boundary's energy is the bicrystal's excess over the perfect crystal, on the same k-points in the plane. The work of separation is the energy to part one boundary into two faces in the same repeat, so it has no plastic work and no larger reconstruction. The faces are as the cut leaves them, and may keep part of the boundary. r²SCAN relaxed the faces on a coarser mesh, and their energy is on the bicrystal's. The values in PBEsol and RPBE are single points on r²SCAN's structures, scaled evenly to each method's own bulk volume. The bicrystal's mesh has 112 k-points, a Gaussian smearing of 0.15 eV is extrapolated to none, and the smooth cutoff's middle is 450 eV in r²SCAN, 450 eV in PBEsol and 450 eV in RPBE. The search for lower electronic states was on for these energies.", "search": "Potentials only proposed the structures. 1,485 trials, many with annealing, varied the grains' slide and the boundary's number of atoms, in repeats of up to 2 coincidence cells. Most ran on the learned potential NEP89, and the learned potential PET-MAD ranked the best. The first two searches, which were independent, ended on the same energy. r²SCAN relaxed 4 candidates, and this is the lowest that ended soundly, or the simplest within 0.003 J/m² plus 0.7% of it. The cut is the weakest that the potential found among 73 flat and wavy ones.", "lab_check": "This sort missed its lab check, of clean boundaries in metals. The median of three of our higher-energy boundaries stood for a polycrystal. The energies were measured hot, and ours are at 0 K. Works of separation are unchecked.", "our_tests": "These are of samples from all our crystals. Of 62 boundaries searched again, about three times as long and from other seeds, 4 fell by 3 to 5% in energy and no other by over 1%. In 30, grains 1.7 times as thick changed the energy by 1.3% on average (at most 6.5%), and the excess volume by 0.03 Å (10% of its mean). Relaxing 13 again, with no symmetry and the program's own tolerances and test for saddles, left 12 within 0.5%, while one grain of the other transformed. On six, VASP's r²SCAN was within 3% of our DFT code's in the work of separation, and in the energy within 4%, or 0.003 J/m² for a twin of 0.02.", "geometry": {"relation": "The upper grain is the lower one turned by 180° about the boundary's normal.", "disorientation_deg": 18.9, "lower_grain's_directions": {"x": "[001]", "y": "[1-60]"}, "r²SCAN_lattice_constants_A": [3.995, 3.995, 3.995], "in_series": ["symmetric tilt about [001], at 18.9° (the tilt angle, which is 0° on (100))"]}, "boundary_energy_J_m2": {"r²SCAN": 0.658, "PBEsol": 0.561, "RPBE": 0.498}, "work_of_separation_J_m2": {"r²SCAN": 1.62, "PBEsol": 1.75, "RPBE": 1.32}, "agreement": "The methods agree on the sign of the boundary's energy, and span 24% of r²SCAN's value. The methods agree on the sign of the work of separation, and span 27% of r²SCAN's value.", "r²SCAN_form": {"about": "A bond joins atoms within 3.41 Å. An atom is disturbed if its nearest shells, of twelve or more atoms, lie, as a root mean square, over a tenth of the shortest bond from their places in either grain. A hole's radius is the distance from its middle to the nearest nucleus. Counts are for one boundary.", "excess_volume_A3_per_A2": 0.36, "repeat_in_coincidence_cells": 1, "repeat's_area_A2": 48.5, "the_boundary's_plane_is": "no mirror or glide plane", "disturbed_atoms_per_nm2": 24.7, "net_bonds_missing_per_nm2": 14.4, "bonds_cut_in_separation_per_nm2": 39.1, "shortest_distances_A": {"bicrystal": {"Al–Al": 2.62}, "bulk": {"Al–Al": 2.82}}, "roomiest_hole's_radius_A": {"bicrystal": 2.31, "bulk": 2.0}}, "r²SCAN_sites": {"about": "The 12 most disturbed of the boundary's unlike sites, and then the bulk's.", "columns": ["element", "height_over_the_boundary_A", "in_each_repeat", "bonds", "shortest_bond_A", "mean_bond_A", "voronoi_volume_A3"], "rows": [["Al", -1.08, 1, 10, 2.62, 2.84, 18.0], ["Al", 0.59, 1, 10, 2.87, 2.99, 20.7], ["Al", 1.53, 1, 10, 2.62, 2.76, 16.4], ["Al", 0.18, 1, 10, 2.64, 2.69, 14.8], ["Al", 0.15, 1, 12, 2.88, 2.97, 18.6], ["Al", -2.46, 1, 10, 2.63, 2.83, 17.7], ["Al", -1.54, 1, 11, 2.66, 2.79, 16.3], ["Al", 1.93, 1, 11, 2.67, 2.78, 16.1], ["Al", 0.18, 1, 12, 2.81, 2.86, 16.6], ["Al", 0.18, 1, 12, 2.75, 2.8, 15.6], ["Al", -2.97, 1, 11, 2.72, 2.81, 16.6], ["Al", -2.0, 1, 11, 2.74, 2.88, 17.5], ["Al", "bulk", null, 12, 2.82, 2.82, 15.9]]}, "r²SCAN_other_forms": [{"repeat_in_coincidence_cells": 2, "boundary_energy_J_m2": 0.661, "excess_volume_A3_per_A2": 0.32}, {"repeat_in_coincidence_cells": 1, "boundary_energy_J_m2": 0.669, "excess_volume_A3_per_A2": 0.38}], "r²SCAN_structure": {"about": "The relaxed bicrystal, in Cartesian Å. One boundary lies at z = 14.16, and the other at about 0.", "cell": [[3.995, 0.0, 0.0], [1.997, 12.149, 0.0], [0.0, 0.0, 28.31]], "atoms": ["Al 3.00 9.01 0.15", "Al 3.00 2.87 0.18", "Al 4.99 11.08 0.18", "Al 1.00 0.94 0.18", "Al 4.99 6.98 0.59", "Al 3.00 5.14 1.53", "Al 1.00 3.15 1.93", "Al 3.00 1.07 2.15", "Al 3.00 11.24 2.23", "Al 4.99 9.30 2.37", "Al 3.00 7.47 2.81", "Al 1.00 5.49 3.35", "Al 3.00 3.44 3.79", "Al 1.00 1.43 4.06", "Al 4.99 11.57 4.28", "Al 3.00 9.66 4.52", "Al 4.99 7.75 4.88", "Al 3.00 5.77 5.29", "Al 1.00 3.78 5.69", "Al 3.00 1.78 6.00", "Al 3.00 11.95 6.28", "Al 4.99 9.99 6.56", "Al 3.00 8.03 6.89", "Al 1.00 6.06 7.27", "Al 3.00 4.09 7.64", "Al 1.00 2.13 7.97", "Al 3.00 0.16 8.26", "Al 3.00 10.33 8.53", "Al 4.99 8.34 8.85", "Al 3.00 6.35 9.23", "Al 1.00 4.38 9.66", "Al 3.00 2.46 9.99", "Al 1.00 0.55 10.24", "Al 4.99 10.69 10.48", "Al 3.00 8.67 10.76", "Al 4.99 6.63 11.19", "Al 3.00 4.66 11.69", "Al 1.00 2.84 12.16", "Al 3.00 0.89 12.29", "Al 3.00 11.05 12.38", "Al 4.99 8.94 12.62", "Al 3.00 6.90 13.08", "Al 3.00 3.14 14.31", "Al 3.00 9.27 14.34", "Al 1.00 1.07 14.34", "Al 4.99 11.21 14.34", "Al 1.00 5.17 14.75", "Al 3.00 7.01 15.69", "Al 4.99 9.00 16.08", "Al 3.00 11.08 16.30", "Al 3.00 0.91 16.38", "Al 1.00 2.84 16.53", "Al 3.00 4.68 16.97", "Al 4.99 6.66 17.51", "Al 3.00 8.71 17.95", "Al 4.99 10.72 18.22", "Al 1.00 0.57 18.44", "Al 3.00 2.49 18.68", "Al 1.00 4.40 19.03", "Al 3.00 6.37 19.45", "Al 4.99 8.37 19.84", "Al 3.00 10.37 20.16", "Al 3.00 0.20 20.43", "Al 1.00 2.16 20.72", "Al 3.00 4.11 21.04", "Al 4.99 6.09 21.42", "Al 3.00 8.06 21.80", "Al 4.99 10.02 22.13", "Al 3.00 11.99 22.41", "Al 3.00 1.81 22.69", "Al 1.00 3.81 23.01", "Al 3.00 5.80 23.38", "Al 4.99 7.77 23.82", "Al 3.00 9.69 24.14", "Al 4.99 11.60 24.40", "Al 1.00 1.46 24.63", "Al 3.00 3.48 24.92", "Al 1.00 5.52 25.34", "Al 3.00 7.49 25.85", "Al 4.99 9.31 26.31", "Al 3.00 11.26 26.44", "Al 3.00 1.09 26.53", "Al 1.00 3.21 26.77", "Al 3.00 5.25 27.23"]}, "run_times": ["search for the boundary's low forms, on the learned potential NEP89 (in LAMMPS) and the learned potential PET-MAD, 2 runs: 399 to 554 s each on 16 vCPUs (AMD EPYC).", "r²SCAN relaxation of the bulk, in our DFT code (1 atoms): 8 s on 16 vCPUs (AMD EPYC).", "r²SCAN relaxation of one form of the boundary, with single points of it and of the perfect crystal, in our DFT code (162 atoms): 72 s on 32 vCPUs (AMD EPYC).", "r²SCAN relaxation of one form of the boundary, with single points of it and of the perfect crystal, in our DFT code, 3 runs (84 atoms): 73 to 154 s each on 16 vCPUs (AMD EPYC, Intel Xeon).", "r²SCAN single points of the bicrystal and the perfect crystal, in our DFT code, 2 runs (84 atoms): 162 to 188 s each on 16 vCPUs (AMD EPYC, Intel Xeon).", "search for the weakest cut, on the learned potential PET-MAD (84 atoms): 56 s on 16 vCPUs (AMD EPYC).", "r²SCAN relaxation and single point of the cleaved cell, in our DFT code (84 atoms): 189 s on 16 vCPUs (AMD EPYC).", "PBEsol relaxation of the bulk, in our DFT code (1 atoms): 8 s on 16 vCPUs (AMD EPYC).", "PBEsol single points of the bicrystal and the perfect crystal, in our DFT code (84 atoms): 158 s on 16 vCPUs (AMD EPYC).", "PBEsol single point of the cleaved cell, in our DFT code (84 atoms): 298 s on 16 vCPUs (Intel Xeon).", "RPBE relaxation of the bulk, in our DFT code (1 atoms): 9 s on 16 vCPUs (AMD EPYC).", "RPBE single points of the bicrystal and the perfect crystal, in our DFT code (84 atoms): 133 s on 16 vCPUs (AMD EPYC).", "RPBE single point of the cleaved cell, in our DFT code (84 atoms): 150 s on 16 vCPUs (AMD EPYC).", "r²SCAN single points of the bicrystal and the perfect crystal, in our DFT code (162 atoms): 106 s on 32 vCPUs (AMD EPYC)."]}